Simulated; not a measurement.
{"material": "amorphous SiO₂/largely crystalline HfO₂ with an oxide layer of 75% V and 25% Be", "family": "dipole layers between amorphous silica and largely crystalline hafnia", "design": {"dopant": "Be", "codopant": "V", "share": 75}, "added_cations_1e14_per_cm2": {"Be": 1.81, "V": 5.44}, "method": "Learned potentials made this structure. NEP89 quenched the two films, and PET-MAD relaxed them, and then, with every mass set to 25 u, melted the middle of the stack at 5000 K, held it at 3200 K for 4.5 ps, cooled it to 1400 K in 9 ps and then to 100 K, and relaxed it. r²SCAN at 500 eV (PAW, Γ point, dipole correction) then relaxed it for up to 12 steps, towards 0.12 eV/Å. Atoms tagged 0 stayed where the potentials put them, and those tagged 2 moved as one body. The undoped stacks' and crystalline oxides' values were calculated beforehand in the DFT code, with the same PAW files. A threshold shift is the vacuum step of a blank, which is the same stack with a layer of HfO₂, less this stack's.", "check_against_measurements": "This method missed its check: for six elements, differences between mean shifts were 0.32 V off, where 0.25 was allowed and predicting no change gives 0.44. That supports a large change's direction, and not its size. The other quantities are unchecked. No measured shift was compared for Be. No measured shift was compared for V.", "limits": "There is no silicon channel, gate metal or fixed charge, and the layer was put at the interface by hand. The potentials have no explicit long-range electrostatics. PET-MAD's energies favour large dipoles more than r²SCAN's do, so it probably exaggerates differences between layers. The slab's free faces can set its gap. The melt's height is fixed by an assumed volume for each oxide, which the added thickness mostly repeats.", "note": "This is one small glass. Its step scatters from glass to glass by 0.6 to 1.2 V, depending on the layer, so only the mean of many is a prediction. A state's shares are as the DFT code divides it among the atoms, and another division would give other shares.", "zero_of_the_shifts": "The blank only adds HfO₂ to HfO₂, which should shift nothing, yet its vacuum step lies 0.26 ± 0.05 V from that of the stack with no layer, for an unknown cause. So the zero of these shifts is unsure by about that much, and those from the blank were mostly more negative than the measured ones.", "threshold_shift_of_all_cells_V": {"mean": 0.0, "standard_error": 0.072, "cells": 127, "mean_from_the_stack_with_no_layer": 0.265}, "r2SCAN": {"vacuum_step_hafnia_less_silica_eV": -0.202, "slab_gap_eV": 1.424, "highest_filled_state_shares": {"O": 0.94, "Si": 0.0, "Hf": 0.06, "Be": 0.0, "V": 0.0}, "lowest_empty_state_shares": {"O": 0.26, "Si": 0.0, "Hf": 0.01, "Be": 0.0, "V": 0.73}, "threshold_shift_V": -1.475, "largest_force_left_eV_per_angstrom": 0.114, "dopants": {"Be": {"effective_coordination_number": 3.38, "oxygen_bond_angstrom": 1.607, "share_of_its_oxygens_on_Si": 0.0, "share_of_its_oxygens_on_Hf": 0.71}, "V": {"effective_coordination_number": 3.64, "oxygen_bond_angstrom": 1.711, "share_of_its_oxygens_on_Si": 0.14, "share_of_its_oxygens_on_Hf": 0.52}}, "Si_O_Si_bridges": 46, "oxygens_on_one_Si": 4, "O_O_bonds": 0}, "structure_from_the_learned_potentials": {"cell_angstrom": [10.5, 10.5, 30.0], "elements": "O O O O Si O O Si Si Si O O Si O O O O Si Si O O O O O Si Si O Si O O O O O Si Si Si O Si Si Si Si O O O O O O Si O O O O O O O O O O Si Si Si O O Si O O Si O O O Si O O O Hf O O Hf O O O Hf O O Hf O Hf Hf O O O O Hf Hf Hf O O O Hf Hf O O O O O O O Hf Hf Hf Hf O O Hf Hf O O O O Hf O O Hf Hf O Hf O Hf O O O Hf O O O O O O Hf O O O O O Be O Be V O V V O O O O O O V O O V O O O O O O V O", "tags": "0100101111100111011011101001101010000000011100100110101000010000011011102121121212222122211211122112222222111111122211111211211212121212222212111111111111111111111111111", "positions_angstrom": [[6.782, 2.084, 7.724], [10.271, 7.143, 10.38], [2.41, 1.189, 8.521], [6.141, 0.869, 5.484], [1.717, 6.793, 13.456], [6.708, 7.78, 6.753], [5.489, 7.464, 12.234], [0.064, 1.165, 11.676], [10.156, 5.519, 9.958], [6.657, 8.581, 12.111], [2.572, 3.486, 12.334], [4.824, 8.987, 5.605], [7.979, 6.825, 7.171], [4.862, 2.056, 12.202], [4.526, 6.132, 10.246], [0.859, 5.308, 13.188], [10.348, 5.186, 8.406], [2.51, 0.342, 9.918], [8.635, 7.244, 10.073], [9.706, 1.882, 8.126], [1.525, 1.02, 10.999], [9.986, 8.722, 14.848], [8.515, 5.592, 10.298], [5.014, 4.557, 7.921], [5.265, 0.771, 11.291], [10.426, 5.354, 6.791], [1.465, 5.712, 6.339], [1.037, 3.943, 12.198], [2.125, 9.321, 9.552], [2.702, 5.34, 8.616], [0.633, 4.538, 10.758], [10.083, 3.88, 6.234], [0.098, 2.63, 12.431], [9.359, 0.531, 8.961], [7.016, 2.098, 6.111], [4.957, 0.007, 6.212], [5.346, 5.989, 5.662], [6.513, 0.741, 8.581], [1.21, 9.049, 8.244], [5.143, 7.518, 6.272], [9.977, 2.309, 6.58], [7.662, 8.229, 10.886], [10.246, 10.423, 12.663], [1.44, 9.209, 16.943], [9.336, 6.486, 6.295], [7.905, 10.429, 8.6], [3.929, 0.194, 10.629], [2.366, 6.455, 7.489], [0.948, 1.643, 6.245], [6.03, 10.064, 12.06], [6.192, 1.236, 10.068], [7.331, 5.355, 7.36], [1.29, 8.328, 13.109], [8.602, 1.874, 5.771], [4.052, 3.574, 10.176], [1.222, 7.476, 8.035], [6.362, 3.542, 5.711], [3.753, 7.246, 7.135], [2.174, 0.802, 6.925], [4.497, 6.251, 11.876], [5.979, 4.816, 6.641], [10.334, 9.829, 8.52], [5.356, 10.391, 7.81], [4.13, 4.898, 9.237], [1.809, 9.721, 6.897], [3.077, 6.584, 12.617], [4.106, 3.432, 11.806], [3.577, 0.885, 6.105], [9.454, 1.0, 10.509], [4.868, 4.746, 12.398], [0.417, 9.538, 13.836], [8.545, 7.534, 8.49], [7.683, 5.541, 22.689], [6.464, 4.543, 19.93], [2.431, 6.66, 22.986], [2.386, 6.939, 20.878], [9.357, 4.139, 20.473], [9.433, 1.408, 22.987], [9.128, 9.213, 17.612], [7.681, 8.067, 22.497], [7.881, 6.887, 18.726], [4.181, 4.076, 24.086], [4.173, 2.82, 22.503], [5.931, 8.033, 24.449], [2.431, 1.411, 22.987], [6.326, 0.079, 17.168], [5.933, 6.659, 22.981], [4.18, 9.326, 24.084], [2.434, 5.226, 24.516], [1.151, 3.857, 15.749], [7.352, 9.767, 19.4], [0.678, 8.066, 22.5], [7.841, 8.074, 20.426], [10.324, 7.973, 16.619], [5.744, 0.754, 19.053], [5.934, 5.225, 24.509], [0.679, 2.817, 22.505], [5.995, 7.189, 20.838], [6.976, 8.81, 17.356], [5.932, 1.409, 22.986], [9.432, 2.781, 24.458], [2.429, 8.033, 24.455], [5.931, 10.473, 24.512], [2.432, 10.475, 24.514], [4.181, 0.294, 22.694], [7.681, 2.817, 22.502], [5.65, 2.592, 17.832], [9.54, 5.449, 18.982], [7.597, 3.087, 20.459], [0.808, 2.873, 20.429], [4.155, 8.116, 20.262], [4.123, 3.325, 15.915], [9.646, 9.358, 20.361], [0.681, 9.322, 24.084], [7.682, 9.321, 24.083], [9.432, 10.472, 24.514], [0.245, 0.964, 17.85], [2.306, 9.339, 19.854], [3.244, 3.842, 18.329], [9.206, 0.32, 19.055], [9.459, 6.814, 20.799], [7.682, 0.292, 22.695], [2.247, 5.386, 19.341], [5.903, 5.975, 18.663], [9.431, 8.03, 24.452], [0.796, 8.208, 20.412], [2.132, 4.277, 20.875], [7.683, 4.075, 24.082], [6.174, 1.662, 20.828], [9.43, 5.224, 24.511], [0.651, 4.192, 18.75], [0.682, 4.074, 24.089], [2.153, 1.402, 20.739], [5.93, 2.784, 24.454], [5.538, 8.085, 18.475], [0.682, 0.29, 22.694], [0.684, 5.539, 22.696], [2.43, 2.784, 24.459], [9.434, 6.658, 22.982], [4.173, 8.069, 22.5], [9.542, 1.56, 20.702], [4.181, 5.543, 22.695], [1.082, 0.208, 14.783], [0.662, 6.908, 18.809], [3.059, 0.332, 19.906], [2.639, 1.329, 16.588], [5.383, 4.213, 16.058], [7.627, 4.192, 14.21], [10.137, 5.887, 16.74], [3.884, 2.599, 17.446], [7.589, 2.801, 17.127], [8.262, 4.21, 17.815], [7.78, 1.813, 18.77], [6.689, 3.426, 15.541], [8.164, 7.447, 16.012], [1.453, 6.638, 15.074], [6.813, 5.768, 14.092], [0.315, 5.104, 15.315], [3.975, 6.348, 19.077], [7.512, 3.375, 12.872], [7.02, 7.383, 14.784], [9.303, 4.473, 14.566], [3.782, 1.151, 18.666], [8.696, 2.022, 16.305], [7.538, 8.429, 13.469], [5.804, 8.168, 15.566], [5.68, 5.449, 16.837], [1.3, 0.384, 16.555], [4.629, 10.018, 20.221]]}, "structure_after_r2SCAN": {"cell_angstrom": [10.5, 10.5, 30.0], "elements": "O O O O Si O O Si Si Si O O Si O O O O Si Si O O O O O Si Si O Si O O O O O Si Si Si O Si Si Si Si O O O O O O Si O O O O O O O O O O Si Si Si O O Si O O Si O O O Si O O O Hf O O Hf O O O Hf O O Hf O Hf Hf O O O O Hf Hf Hf O O O Hf Hf O O O O O O O Hf Hf Hf Hf O O Hf Hf O O O O Hf O O Hf Hf O Hf O Hf O O O Hf O O O O O O Hf O O O O O Be O Be V O V V O O O O O O V O O V O O O O O O V O", "tags": "0100101111100111011011101001101010000000011100100110101000010000011011102121121212222122211211122112222222111111122211111211211212121212222212111111111111111111111111111", "positions_angstrom": [[6.782, 2.084, 7.724], [10.271, 7.11, 10.387], [2.41, 1.189, 8.521], [6.141, 0.869, 5.484], [1.779, 6.731, 13.375], [6.708, 7.78, 6.753], [5.546, 7.376, 12.28], [0.114, 1.115, 11.69], [10.156, 5.491, 9.96], [6.707, 8.503, 12.192], [2.621, 3.456, 12.299], [4.824, 8.987, 5.605], [7.979, 6.825, 7.171], [4.891, 2.003, 12.189], [4.583, 6.116, 10.225], [0.906, 5.252, 13.138], [10.348, 5.186, 8.406], [2.547, 0.321, 9.912], [8.637, 7.216, 10.076], [9.706, 1.882, 8.126], [1.57, 0.982, 11.0], [10.129, 8.632, 14.853], [8.517, 5.563, 10.283], [5.014, 4.557, 7.921], [5.304, 0.699, 11.309], [10.426, 5.354, 6.791], [1.465, 5.712, 6.339], [1.085, 3.898, 12.15], [2.148, 9.308, 9.533], [2.702, 5.34, 8.616], [0.654, 4.5, 10.719], [10.083, 3.88, 6.234], [0.153, 2.595, 12.402], [9.359, 0.531, 8.961], [7.016, 2.098, 6.111], [4.957, 0.007, 6.212], [5.346, 5.989, 5.662], [6.513, 0.741, 8.581], [1.21, 9.049, 8.244], [5.143, 7.518, 6.272], [9.977, 2.309, 6.58], [7.682, 8.186, 10.922], [10.351, 10.42, 12.743], [1.817, 8.774, 16.832], [9.336, 6.486, 6.295], [7.905, 10.429, 8.6], [3.972, 0.148, 10.61], [2.366, 6.455, 7.489], [0.948, 1.643, 6.245], [6.058, 9.986, 12.091], [6.221, 1.192, 10.086], [7.331, 5.355, 7.36], [1.369, 8.268, 13.056], [8.602, 1.874, 5.771], [4.065, 3.561, 10.157], [1.222, 7.476, 8.035], [6.362, 3.542, 5.711], [3.753, 7.246, 7.135], [2.174, 0.802, 6.925], [4.566, 6.187, 11.857], [5.979, 4.816, 6.641], [10.334, 9.829, 8.52], [5.356, 10.391, 7.81], [4.13, 4.898, 9.237], [1.809, 9.721, 6.897], [3.119, 6.494, 12.528], [4.157, 3.386, 11.784], [3.577, 0.885, 6.105], [9.496, 0.939, 10.526], [4.95, 4.686, 12.365], [0.554, 9.484, 13.864], [8.545, 7.534, 8.49], [8.308, 4.89, 22.87], [7.198, 3.886, 20.041], [3.056, 6.01, 23.167], [3.026, 6.301, 21.07], [10.004, 3.501, 20.603], [10.058, 0.758, 23.168], [9.61, 8.713, 17.702], [8.306, 7.417, 22.678], [8.48, 6.307, 18.857], [4.806, 3.426, 24.267], [4.798, 2.169, 22.684], [6.557, 7.382, 24.63], [3.056, 0.761, 23.168], [6.816, -0.555, 17.352], [6.558, 6.008, 23.162], [4.806, 8.675, 24.265], [3.059, 4.576, 24.697], [1.654, 3.673, 15.578], [7.916, 9.147, 19.575], [1.304, 7.416, 22.681], [8.464, 7.438, 20.604], [10.676, 7.638, 16.456], [6.308, 0.151, 19.233], [6.56, 4.574, 24.691], [1.305, 2.167, 22.686], [6.626, 6.543, 21.003], [7.49, 8.207, 17.558], [6.558, 0.759, 23.167], [10.058, 2.131, 24.639], [3.054, 7.383, 24.636], [6.557, 9.823, 24.694], [3.058, 9.825, 24.695], [4.806, -0.356, 22.875], [8.306, 2.166, 22.683], [6.251, 1.996, 17.943], [10.174, 4.827, 19.128], [8.268, 2.415, 20.659], [1.422, 2.229, 20.589], [4.768, 7.466, 20.454], [4.681, 2.675, 16.037], [10.263, 8.692, 20.436], [1.307, 8.672, 24.266], [8.308, 8.671, 24.264], [10.058, 9.821, 24.695], [0.773, 0.46, 18.025], [2.887, 8.67, 19.972], [3.851, 3.196, 18.471], [9.768, -0.294, 19.223], [10.047, 6.172, 20.977], [8.308, -0.358, 22.877], [2.871, 4.737, 19.527], [6.53, 5.334, 18.863], [10.056, 7.38, 24.633], [1.412, 7.532, 20.593], [2.739, 3.607, 21.04], [8.309, 3.425, 24.263], [6.797, 1.027, 20.992], [10.056, 4.574, 24.693], [1.272, 3.542, 18.879], [1.308, 3.423, 24.27], [2.747, 0.735, 20.875], [6.556, 2.134, 24.635], [6.079, 7.443, 18.667], [1.308, -0.36, 22.876], [1.309, 4.889, 22.877], [3.056, 2.133, 24.64], [10.059, 6.008, 23.164], [4.798, 7.419, 22.681], [10.108, 0.92, 20.88], [4.806, 4.892, 22.876], [1.367, 0.019, 14.834], [1.307, 6.168, 19.075], [3.626, -0.344, 20.041], [3.131, 0.767, 16.682], [5.907, 3.59, 16.273], [7.955, 3.842, 14.312], [10.639, 5.551, 16.801], [4.481, 1.955, 17.588], [8.17, 2.216, 17.25], [8.98, 3.583, 17.84], [8.376, 1.221, 18.896], [7.243, 2.924, 15.648], [8.55, 7.053, 15.97], [1.606, 6.535, 14.992], [7.114, 5.418, 14.16], [0.654, 4.842, 15.287], [4.625, 5.652, 19.33], [7.794, 3.055, 12.955], [7.301, 7.047, 14.816], [9.64, 4.121, 14.662], [4.339, 0.518, 18.766], [9.182, 1.349, 16.394], [7.578, 8.261, 13.535], [6.101, 7.592, 15.759], [6.23, 4.816, 17.047], [1.71, -0.021, 16.618], [5.181, 9.4, 20.37]]}, "run_times": ["melt and quench of 2 cells with the learned potential PET-MAD, 64 runs (169 atoms): 3,076 to 5,686 s each on 4 vCPUs (AMD EPYC, Intel Xeon).", "r²SCAN relaxation, 127 runs (169 atoms): 107 to 1,197 s each on 16 vCPUs (AMD EPYC, Intel Xeon).", "HSE06 single point, 4 runs (169 atoms): 589 to 665 s each on 16 vCPUs (AMD EPYC)."]}